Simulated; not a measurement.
{"formula": "K2Se2", "space_group": "P-62m", "property": "second-order optical susceptibility", "method": {"name": "r²SCAN perturbation theory to third order, for the electrons at low frequency with the ions held, on the structure from r²SCAN+rVV10", "program": "The DFT code, with our own scripts for the figures over directions", "known_error": "In our tests on CdTe, ZnGeP₂, GaAs and ZnO, whose gaps in r²SCAN are under 1.5 eV, the largest entries were 1.2, 1.2, 1.35 and 3.2 times those measured with infrared light (ZnO's by Zu et al., arXiv:2304.14532), and a smaller entry was far rougher."}, "notes": ["The response has local fields but no excitons, and keeps r²SCAN's own gap, which is about 1.0 eV on its k-mesh, though a mesh can miss the band edges.", "d is half of χ⁽²⁾, in Voigt's notation with x along a and z along c. Symmetry, and Kleinman's at low frequency, gives the entries that aren't listed, and all change sign in the inverted crystal.", "A powder's d is Kurtz and Perry's root mean square over orientations, which ignores phase matching. The largest d is a size, without its sign.", "Miller's ratio is the powder's d over the cube of the mean linear susceptibility."], "caution": "The crystal's structure or ground state is in some doubt; see the notes after the results.", "values": {"powder_d_pm_per_V": 0.06, "largest_d_with_pump_and_harmonic_polarised_alike_pm_per_V": 0.09, "light_polarised_for_that_d": "along a", "d_pm_per_V": {"d11": -0.09}, "refractive_indices_for_light_polarised": {"across c": 1.712, "along c": 2.093}, "miller_ratio_pm_per_V": 0.004}, "structure": {"cell": {"a": 8.842, "c": 5.995}, "sites": [["K", "3f", 0.3146, 0, 0], ["K", "3g", 0.6489, 0, 0.5], ["Se", "2e", 0, 0, 0.2994], ["Se", "4h", "1/3", "2/3", 0.2019]], "relaxed_in": "r²SCAN+rVV10", "starting_structure": "a calculated one from the Materials Project"}, "ground_state": {"method": "r²SCAN+rVV10", "program": "dft", "energy_above_hull_meV_per_atom": 0, "magnetic_order": "none"}, "notes_on_the_results": {"notes": ["The remaining notes are on the crystal's structure and ground state.", "At its size, the gap in r²SCAN+rVV10 is typically 20 to 40% too narrow, by our tests, and can be under half the real one."]}, "run_times": {"this_property": ["r²SCAN DFPT Raman tensors and χ⁽²⁾ with their ground state (12 atoms, 36 k-points, 324-point k-mesh for the density and further k-points of its own for the field's response): 9.3 min on 16 vCPUs (Intel Xeon)."]}}